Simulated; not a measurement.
{"kind": "a ferroelectric domain wall's energy and its barrier to moving", "material": "ZnO", "phase": "wurtzite (P6₃mc), whose non-polar parent has flat hexagonal layers. That phase is assumed, and needn't be the stable one, nor switch in practice", "condition": "a bulk crystal strained across its polar axis, by −4% in both directions, with c relaxed, as in a film", "wall": "180° wall on (21-30), an IDB* with a kink every 2½ cells, whose step moves those kinks", "method": "Plane-wave PAW DFT at 0 K, with no applied field and no zero-point energy, in our DFT code, whose builds are named with the runs below. The main method is r²SCAN+rVV10, on whose forces the structures were relaxed. The periodic cell has 108 sites and two walls, and is 27 Å long. Its first two vectors are the single domain's, and its third was free, under that domain's own stress, so that the energies are enthalpies. The two domains were joined at a plane and relaxed, from 3 starts. The learned potential PET-MAD then relaxed 15 shaken or shifted copies of one wall, and found no other low form that passed our tests. The step is a climbing elastic band of 7 images, on which one wall moves by 1.01 Å to its next like place, everywhere at once. PET-MAD relaxed 4 starting paths, and DFT 1 of them, with steps that the potential proposed. All that was done again in r²SCAN and PBEsol, each from its own relaxed crystal. The values in LDA and HSE06 are single points on the main method's structures, stretched to each one's own lattice, which tend to agree better than separate relaxations would. Our DFT code's energies are on a 4×2×1 k-mesh through Γ, where the relaxations had it shifted, at a cutoff of 540 eV (510 in HSE06). Its search for lower electronic states was on for each of those points, which were closed shells, without spin. A real wall moves far more easily, by small nuclei and with the help of heat.", "numerical_checks": "In a few early wurtzites and PbTiO₃, VASP's wall energies and barriers on the same structures lay within 3% of these. In 19 walls a search three times as wide changed no energy by over 0.1%, and lowered no barrier by over 3.4 mJ/m² (7%). In short cells of 17 wurtzites and PbTiO₃ the RPA's wall energies lay 3 to 14% over r²SCAN's, and its barriers within 9%. In AgI, CuI and CuBr its energies were 25 to 290% higher, and its barriers up to 41%. In nine fluorites its energies lay within 3%, but for the Pbca wall's, which were about 10 mJ/m² (35 to 71%) lower, and its barriers were up to 54% higher. In longer cells GaN's values moved by under 1%, and the energy and barrier of PbTiO₃'s 90° wall by 1.5 and 11%.", "series": ["The 180° wall on (21-30), an IDB* with a kink every 2½ cells, whose step moves those kinks, in bulk ZnO that is strained across its polar axis, changing the biaxial strain"], "lab_check": "No measured barrier or binding energy was found, nor any directly measured wall energy, so those are unchecked. The main method met five of six marks on walls' structure and gap, which were set beforehand. At GaN's (10-10) wall one domain's Ga layers lie 7.5 pm along c from the other's N layers, against a measured 8 ± 1 (7% less), and the wall expands by 4.7 pm, against 0 ± 4, which is the miss (1.7% of the planes' spacing; Labat et al., doi:10.1021/acsnano.5b03857). That plane is lower than (11-20), as is seen. The gap there is unchanged within 0.4%, where luminescence suggests a fall of 0.55% (arXiv:1607.04036). That met its mark only barely, so small changes of a gap shouldn't be trusted. In GaN with 31% Sc, the steps between facing columns are 2% larger for the metals, and 15% smaller for N, than those imaged in a film that its authors modelled at that share (arXiv:2312.08645).", "wall_energy_mJ_per_m2": {"r²SCAN+rVV10": 270.1, "r²SCAN": 242.6, "PBEsol": 232.6, "LDA": 270.3, "HSE06": 209.2}, "barrier_to_one_step_mJ_per_m2": {"r²SCAN+rVV10": 151.1, "r²SCAN": 146.3, "PBEsol": 144.7, "LDA": 161.7, "HSE06": 143.0}, "agreement": "The methods agree on the sign of the wall's energy, and span 23% of the largest value. The methods agree on the sign of the barrier, and span 12% of the largest value.", "frame": "The wall lies in the xy plane, with the domain A above it and B below, and a step moves it upwards, so that B grows. From the non-polar parent, A's cations are shifted against its anions towards +x, and B's towards −x, and at a 90° wall both towards +z as well. A row is a line of atoms along x.", "in_r²SCAN+rVV10": {"single_domain": {"lattice_Å": {"a": 3.097, "c": 5.405}, "tensile_stress_GPa": {"a": -9.2, "c": 0.0}, "change_of_polarisation_as_the_wall_passes_by_Berry_phases_µC_per_cm2": 207.7}, "expansion_across_the_wall_pm": 10, "offset_of_A's_cation_lattice_from_B's_along_x_and_y_pm": [83, -2], "rows_across_the_wall": {"columns": "element, height above the wall (Å), shift along x (Å) from the middle of its three anions in the basal plane and the two along c", "rows": ["Zn -6.4 -0.762", "Zn -5.7 -0.764", "Zn -5.4 -0.763", "Zn -4.7 -0.761", "Zn -4.4 -0.768", "Zn -3.7 -0.766", "Zn -3.4 -0.768", "Zn -2.7 -0.763", "Zn -2.4 -0.766", "Zn -1.7 -0.757", "Zn -1.4 -0.581", "Zn -0.7 -0.573", "Zn -0.3 -0.574", "Zn 0.3 0.574", "Zn 0.7 0.573", "Zn 1.4 0.581", "Zn 1.7 0.757", "Zn 2.4 0.766", "Zn 2.7 0.763", "Zn 3.4 0.768", "Zn 3.7 0.766", "Zn 4.4 0.768", "Zn 4.7 0.761", "Zn 5.4 0.764", "Zn 5.7 0.764", "Zn 6.4 0.762", "Zn 6.8 0.763"]}, "bonds_and_charges": {"about": "An ion's neighbours are the counter-ions within 1.27 times the mean of its three shortest bonds.", "in_a_domain": {"Zn": {"ions_by_number_of_neighbours": {"4": 2}, "shortest_mean_longest_bond_Å": [1.94, 1.943, 1.944], "least_and_most_Bader_charge": [1.29, 1.29]}, "O": {"least_and_most_Bader_charge": [-1.29, -1.29]}}, "within_2.9_Å_of_the_wall": {"Zn": {"ions_by_number_of_neighbours": {"4": 12}, "shortest_mean_longest_bond_Å": [1.901, 1.937, 1.993], "least_and_most_Bader_charge": [1.29, 1.3]}, "O": {"least_and_most_Bader_charge": [-1.3, -1.29]}}, "the_same_at_the_top_of_the_step": {"Zn": {"ions_by_number_of_neighbours": {"3": 1, "4": 10}, "shortest_mean_longest_bond_Å": [1.88, 1.934, 2.085], "least_and_most_Bader_charge": [1.27, 1.3]}, "O": {"least_and_most_Bader_charge": [-1.31, -1.28]}}}, "step": {"wall's_area_in_the_cell_Å2": 44.3, "images'_energies_meV": [0, 150, 417, 384, 417, 349, 198, 38, 0], "share_of_the_step's_dipole_by_formal_charges": [0.0, 0.12, 0.35, 0.43, 0.65, 0.76, 0.86, 0.95, 1.0], "furthest_move": "Zn, by 0.73 Å", "order": "The cell's 2 moving rows go one after another."}}, "in_r²SCAN": {"lattice_Å": {"a": 3.106, "c": 5.415}, "tensile_stress_GPa": {"a": -9.4, "c": 0.0}, "change_of_polarisation_as_the_wall_passes_by_Berry_phases_µC_per_cm2": 205.4}, "in_PBEsol": {"lattice_Å": {"a": 3.1, "c": 5.416}, "tensile_stress_GPa": {"a": -9.0, "c": 0.0}, "change_of_polarisation_as_the_wall_passes_by_Berry_phases_µC_per_cm2": 207.0}, "band_edges": {"about": "On the k-mesh, with the potentials lined up in the middles of the domains.", "r²SCAN+rVV10": {"gap_of_a_single_domain_eV": 1.147, "gap_of_the_cell_with_walls_eV": 1.143, "shifts_of_its_valence_and_conduction_edges_eV": [0.05, 0.05]}, "HSE06": {"gap_of_a_single_domain_eV": 2.478, "gap_of_the_cell_with_walls_eV": 2.494, "shifts_of_its_valence_and_conduction_edges_eV": [0.04, 0.05]}}, "structure_in_r²SCAN+rVV10": {"about": "The atoms within 5.5 Å of the plane where the domains were joined, in Å.", "cell": [[5.405, 0.0, 0.0], [0.0, 8.194, 0.0], [0.0, 2.886, 27.57]], "atoms": ["Zn 2.207 4.693 -5.459", "O 0.267 4.692 -5.458", "Zn -0.493 0.005 -4.769", "O 2.971 0.005 -4.771", "Zn 2.204 1.762 -4.451", "O 0.268 1.764 -4.447", "Zn -0.496 5.276 -3.769", "O 2.971 5.273 -3.769", "Zn 2.206 7.024 -3.424", "O 0.269 7.026 -3.420", "Zn -0.492 2.349 -2.752", "O 2.978 2.354 -2.763", "Zn 2.210 4.102 -2.412", "O 0.276 4.100 -2.420", "Zn -0.485 7.618 -1.716", "O 2.985 7.610 -1.731", "Zn 2.251 1.166 -1.447", "O 0.259 1.171 -1.435", "Zn -0.442 4.717 -0.748", "O 2.970 4.699 -0.750", "Zn 2.262 6.428 -0.396", "O 0.270 6.445 -0.391", "Zn 0.280 1.764 0.402", "O 2.273 1.748 0.397", "Zn 2.985 3.476 0.748", "O -0.427 3.494 0.750", "Zn 0.291 7.026 1.453", "O 2.284 7.022 1.441", "Zn 3.027 0.575 1.722", "O -0.442 0.582 1.737", "Zn 0.333 4.092 2.412", "O 2.267 4.094 2.420", "Zn 3.035 5.844 2.758", "O -0.435 5.838 2.769", "Zn 0.337 1.169 3.430", "O 2.274 1.166 3.426", "Zn 3.039 2.917 3.768", "O -0.429 2.920 3.768", "Zn 0.338 6.429 4.458", "O 2.275 6.428 4.453", "Zn 3.035 8.187 4.775", "O -0.429 8.187 4.776", "Zn 0.336 3.503 5.457", "O 2.275 3.504 5.456"]}, "run_times": ["r²SCAN+rVV10 relaxation of the unit cell in our DFT code, with starts or steps proposed by the learned potential PET-MAD, and its Berry phases, 2 runs (4 atoms): 22 to 25 s each on 8 vCPUs (AMD EPYC).", "r²SCAN+rVV10 relaxations and elastic bands of a clean wall in our DFT code, with starts or steps proposed by the learned potential PET-MAD (108 atoms): 946 s on 8 vCPUs (AMD EPYC).", "r²SCAN+rVV10 single points in our DFT code, with a search for lower electronic states (108 atoms): 118 s on 8 vCPUs (AMD EPYC).", "LDA relaxation of the unit cell in our DFT code, with starts or steps proposed by the learned potential PET-MAD, and its Berry phases, 2 runs (4 atoms): 22 to 58 s each on 8 vCPUs (AMD EPYC).", "LDA single points in our DFT code, with a search for lower electronic states (108 atoms): 75 s on 8 vCPUs (AMD EPYC).", "HSE06 relaxation of the unit cell in our DFT code, with starts or steps proposed by the learned potential PET-MAD, 2 runs (4 atoms): 25 to 40 s each on 8 vCPUs (AMD EPYC).", "HSE06 single points in our DFT code, with a search for lower electronic states (108 atoms): 45 s on one H200.", "r²SCAN relaxation of the unit cell in our DFT code, with starts or steps proposed by the learned potential PET-MAD, and its Berry phases, 2 runs (4 atoms): 23 to 30 s each on 8 vCPUs (AMD EPYC).", "r²SCAN relaxations and elastic bands of a clean wall in our DFT code, with starts or steps proposed by the learned potential PET-MAD (108 atoms): 903 s on 8 vCPUs (AMD EPYC).", "r²SCAN single points in our DFT code, with a search for lower electronic states (108 atoms): 120 s on 8 vCPUs (AMD EPYC).", "PBEsol relaxation of the unit cell in our DFT code, with starts or steps proposed by the learned potential PET-MAD, and its Berry phases, 2 runs (4 atoms): 19 to 29 s each on 8 vCPUs (AMD EPYC).", "PBEsol relaxations and elastic bands of a clean wall in our DFT code, with starts or steps proposed by the learned potential PET-MAD (108 atoms): 886 s on 8 vCPUs (AMD EPYC).", "PBEsol single points in our DFT code, with a search for lower electronic states (108 atoms): 87 s on 8 vCPUs (AMD EPYC)."]}